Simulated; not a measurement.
{"formula": "Zr2CrPd", "space_group": "P4/mmm", "property": "plasma frequency and Fermi velocity", "method": {"name": "r²SCAN", "program": "The DFT code and BoltzTraP2 26.3.1", "known_error": "In our tests on 28 metals, its plasma frequencies missed the measured ones by 13% in the median and were mostly too high, most of all in the magnets Fe and FeSn, at 1.7 and 2.6 times the measured."}, "notes": ["BoltzTraP2 interpolated the bands from 264 irreducible k-points. The sums over the Fermi surface are at 300 K, without spin–orbit coupling. The plasma frequency is Drude's, unscreened. All electrons are taken to have one mean free path λ, which isn't calculated. Correlations that make electrons heavier are left out.", "These are the figures of the magnetic order that is given, and can change much with that order.", "The remaining notes are on the crystal's structure and ground state.", "r²SCAN puts the magnetic metals Cr, Fe and Co too low in energy beside many of their compounds, so one that has been made can seem unstable, most of all where that element is among its competing phases.", "r²SCAN can give a metal moments that are too large, or that the real one lacks, and can choose the wrong order."], "structure": {"cell": {"a": 3.232, "c": 6.952}, "sites": [["Zr", "2g", 0, 0, 0.2431], ["Cr", "1c", 0.5, 0.5, 0], ["Pd", "1d", 0.5, 0.5, 0.5]], "relaxed_in": "r²SCAN", "starting_structure": "a calculated one from the Alexandria database"}, "values": {"plasma_frequency_eV": 4.67, "rms_fermi_velocity_1e5_m_per_s": 4.67, "resistivity_times_mean_free_path_1e-16_ohm_m2": 11.1, "lowest_plasma_frequency_eV": 4.61, "highest_plasma_frequency_eV": 4.78, "resistivity_times_mean_free_path_along_best_axis_1e-16_ohm_m2": 11.0, "resistivity_times_mean_free_path_along_worst_axis_1e-16_ohm_m2": 11.2, "spin_polarisation_of_current_percent": 11}, "ground_state": {"method": "r²SCAN", "program": "dft", "energy_above_hull_meV_per_atom": 118, "magnetic_order": "ferromagnetic"}, "notes_on_the_results": {"notes": ["The plasma frequency is 4.61 eV in the ab plane and 4.78 along c, with a root mean square of 4.67.", "The resistivity times λ is 11.0 × 10⁻¹⁶ Ω m² in the ab plane and 11.2 along c, with a harmonic mean of 11.1.", "The mean plasma frequency is 3.48 eV for the majority spin and 3.12 eV for the minority spin, which add in squares. In these sums the two spins have 0.30 and 0.39 states per eV and atom, with root-mean-square velocities of 5.26 and 4.15 × 10⁵ m/s. With one relaxation time, the current's spin polarisation is 11%, in favour of the majority spin."]}, "run_times": {"this_property": ["r²SCAN single point with band energies, 3 runs (4 atoms, 2,890 k-points, spin-polarised): from 8 s (bands at 264 k-points) to 18 s (bands at 105 k-points) on 16 vCPUs, summing to 34 s.", "BoltzTraP2, band interpolation and Boltzmann transport, 2 runs (4 atoms, 8 bands): 9 s (105 irreducible k-points) and 10 s (264 irreducible k-points) on 4 vCPUs (Intel Xeon).", "Together these used 10 vCPU-minutes."]}}